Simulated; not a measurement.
{"formula": "VO(PO4)", "space_group": "P4/n", "property": "point defect", "of": {"defect": "O vacancy", "site": ["O", "2c", 0.25, 0.25, 0.7458]}, "method": {"name": "r²SCAN+rVV10 supercell at one k-point, searched from several starting structures in PBEsol, corrected for its size, and set against HSE06's band edges", "program": "VASP 6.6.1, with our DFT code for the band edges and the permittivity, and pydefect 0.10.1 for the correction", "known_error": "Seven anion vacancies' levels were 0.6 eV from measured ones on average; formation energies were 0.5 eV off for Schottky and Frenkel pairs, nearly all in halides, and a like calculation of neutral oxygen vacancies was 0.8 eV off."}, "notes": ["In such a compound of V, HSE06's gap may be too wide as well as too narrow, and the levels' depths err with it. The edges' error also passes into the formation energies of charged states, and of those with a shallow or localised carrier.", "The remaining notes are on the crystal's structure and ground state.", "The gap in r²SCAN+rVV10 is typically 20 to 30% too narrow, by our tests."], "caution": "Some of these results are doubtful; see the notes after them.", "structure": {"origin_choice": 2, "cell": {"a": 6.16, "c": 4.156}, "sites": [["V", "2c", 0.25, 0.25, 0.1235], ["P", "2a", 0.25, 0.75, 0], ["O", "2c", 0.25, 0.25, 0.7458], ["O", "8g", 0.0486, 0.7272, 0.7845]], "relaxed_in": "r²SCAN+rVV10", "starting_structure": "a calculated one from the Materials Project"}, "values": {"host_band_gap_eV": 3.1, "stable_charges": [2, 1, 0], "further_charges_may_be_stable": true, "transition_levels": [{"charges": "+2/+1", "above_valence_band_eV": 1.38, "below_conduction_band_eV": 1.72}, {"charges": "+1/0", "above_valence_band_eV": null, "below_conduction_band_eV": null}], "formation_energy_with_fermi_level_at_valence_band_top_eV": {"+2": -3.12, "+1": -1.74, "0": null}, "formation_energy_with_fermi_level_in_mid_gap_eV": -0.19, "growth_for_these_energies": {"favours_the_defect": "most", "chemical_potentials_from_elements_at_0_K_eV": {"O": -1.58}, "in_equilibrium_with": ["solid VP₂O₇ from Alexandria", "solid V₄O₅(PO₄)₂ from the Materials Project"]}, "opposite_growth": {"chemical_potentials_from_elements_at_0_K_eV": {"O": -1.1}, "in_equilibrium_with": ["O₂ gas at 1000 K and 1 bar"], "adds_to_formation_energy_eV": 0.48}, "unpaired_electrons": {"+2": 0, "+1": 1}, "capture_of_a_carrier": {"charge_before": 2, "captures": "electron", "zero_phonon_line_eV": 1.72, "relaxation_energy_eV": 0.3, "mean_phonon_energy_meV": 101, "huang_rhys_factor": null, "classical_barrier_to_nonradiative_capture_eV": 1.7, "emission_peak_if_radiative_eV": 1.42, "emission_width_at_300_K_eV": 0.42}}, "ground_state": {"method": "r²SCAN+rVV10", "program": "our DFT code", "energy_above_hull_meV_per_atom": 21, "magnetic_order": "none"}, "notes_on_the_results": {"notes": ["Charges from +2 to 0 were calculated, in a supercell of 84 atoms whose images lie 9.7 Å apart. There, at one mean-value k-point, away from Γ, VASP relaxed five defect structures with PBEsol, and then, with r²SCAN+rVV10, the best at each charge that the defect held. A relaxation stops, often at its first step in the second functional, once it is predicted to gain under 4 meV more in the first or 8 meV in the second, and that gain is counted. One that runs out of steps may have up to 50 meV left. The size correction (after Kumagai and Oba) uses a static permittivity of 3.8 to 18.3 by axis. Of two sites it is on the one that is lowest at a charge of +2, by 2.29 eV in PBEsol. Its other charges were started only there, and on another site its levels may differ.", "Aligned by the mean electrostatic potential, HSE06's valence-band top lies 0.73 eV below r²SCAN+rVV10's, and its conduction-band bottom 0.56 eV above r²SCAN+rVV10's, whose gap is 1.81 eV with the supercell's settings. Unless it is said below, a deep level stays put while those edges move, so its depth changes by that edge's shift.", "The level (+1/0) isn't given: a further electron may well be held like the one before it, but this method can't show how deeply. It isn't known whether the defect can turn negative.", "At a charge of +2, its nearest V (at first 1.57 Å away) moves about 0.85 Å outwards. At a charge of +1, with one unpaired electron and 79% of the atoms' spin on two V, its nearest V (at first 1.57 Å away) moves about 0.8 Å outwards.", "At a charge of +2 the defect can capture an electron from the conduction-band bottom, which frees 1.72 eV. The atoms then move, by 1.8 amu^½ Å in mass-weighted distance, and give 0.30 eV to phonons, so the emission peaks at 1.42 eV. By the forces that set off that motion, the phonons' mean energy is 101 meV, and so the Huang–Rhys factor is 3.0. That makes the band 0.41 eV wide at half its height in the cold, and 0.42 eV at 300 K. The two states' parabolas cross 1.7 eV up, which is the classical barrier to capture without light. Any error in HSE06's gap passes into these energies. Stiff modes rule the phonons' mean energy, and far softer ones the atoms' motion, so that Huang–Rhys factor can't be trusted. The electron is taken from its band's edge, though by this method it first traps itself in this crystal, by 0.54 eV, which would lower the zero-phonon line by as much. In our tests in GaN, this method's emission peaks were 0.15 to 0.9 eV too low.", "These numbers aren't settled, and are only for information. With the Fermi level at the valence-band top, the formation energy came out at 1.14 eV or less at a charge of 0. A bound isn't a run's energy, but that of the next charge with a weakly bound carrier added.", "O₂ is taken as no richer than at 1000 K and 1 bar, and all else is at 0 K. With the Fermi level less than 1.74 eV above the valence-band top its energy is below zero, so it would form until it had pushed the Fermi level back.", "The remaining notes are on the crystal's structure and ground state.", "The crystal lies 21 meV per atom above another structure of this formula, one from the Materials Project in space group P4/n too but with its atoms arranged differently."]}, "run_times": {"this_property": ["Our DFT code, r²SCAN single point, 2 runs (14 atoms): 7 s (54 k-points) and 11 s (216 k-points) on 4 vCPUs (AMD EPYC).", "Our DFT code, r²SCAN single point with band energies, 3 runs (14 atoms): from 6 s (54 k-points, bands at 6 k-points) to 12 s (54 k-points, bands at 67 k-points) on 4 vCPUs (AMD EPYC), summing to 28 s.", "Our DFT code, HSE06 single point with band energies (14 atoms, 54 k-points, bands at 1 k-point): 34 s on 16 vCPUs (AMD EPYC).", "Our DFT code, r²SCAN DFPT Γ-point phonons, permittivity and Born charges with their ground state (14 atoms, 90 k-points, further k-points of its own for the field's response): 34 s on 16 vCPUs (AMD EPYC).", "pydefect, finite-size charge corrections, 8 runs: 2 to 3 s each on 4 vCPUs (AMD EPYC), summing to 21 s.", "Its runs, timed or not, include those on the perfect crystal, and any on an element, but not those behind its hull of competing phases."]}}